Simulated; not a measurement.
{"formula": "TaPdZn2", "space_group": "P4/mmm", "property": "optical response and colour of a metal", "method": {"name": "r²SCAN", "program": "dft", "known_error": "In our tests on 21 metals, its reflectance near 633 nm missed the measured one by 4 percentage points in the median, but by 19 to 28 in copper, TiN and AuAl₂, and in an earlier test by 38 in VN."}, "notes": ["The spectrum is that of independent particles, without local fields or spin–orbit coupling. The free electrons' damping isn't calculated, but taken as 0.1 eV. The transitions between bands are smeared by 0.1 eV, and their lifetimes, which would smooth peaks and dips, are left out.", "A reflectance is a flat surface's at normal incidence, and the colour is that of its mirror reflection in daylight. They and ε are means over polarisations. The film is free-standing and has that mean ε, and the sunlight is AM1.5G. The sphere is far smaller than the wavelength, and a value for a range is a mean over photon energy. The dip is the lowest clear local minimum from 390 to 750 nm, and its place is only rough.", "The lowest plasmon is taken as the first energy at which ε₁ rises through zero with an ε₂ under 2, or under 5 if that zero is sharp. The strongest peak of energy loss can lie far higher. Over 8 eV ε₁ often grazes zero, so the plasmon can be many eV wide, and another zero could have counted. Its energy hasn't been tested against measurement."], "values": {"unscreened_plasma_energy_of_free_electrons_eV": 5.39, "least_unscreened_plasma_energy_over_polarisations_eV": 5.27, "polarisation_of_plasmon_and_onset": "none, as they are those of the mean ε", "lowest_plasmon_eV": 17.03, "interband_onset_eV": null, "reflectance_percent": {"450 nm": 40, "550 nm": 51, "633 nm": 57, "650 nm": 60}, "permittivity_at_633_nm": {"ε1": -5.6, "ε2": 13}, "dip_in_reflectance": {"wavelength_nm": 450, "reflectance_percent": 40}, "interband_ε2": {"0.5 eV": 34, "0.75 eV": 40, "1 eV": 36, "1.25 eV": 36, "1.5 eV": 28, "2 eV": 12, "3 eV": 13, "5 eV": 8.5}, "plasmonic_quality_−ε1/ε2_at_633_nm": 0.44, "colour_CIELAB": {"L*": 76, "a*": 3, "b*": 10, "C*": 11}, "sunlight_absorbed_by_an_opaque_piece_percent": 39, "daylight_through_a_10_nm_film_percent": 35, "width_of_hyperbolic_range_eV": 0.0, "absorption_of_a_small_sphere_in_water_um2_per_um3": {"400 to 700 nm": 19, "700 to 1350 nm": 4.4}, "mean_interband_ε2_from_800_to_2500_nm": 36}, "structure": {"cell": {"a": 2.898, "c": 7.073}, "sites": [["Ta", "1a", 0, 0, 0], ["Pd", "1b", 0, 0, 0.5], ["Zn", "2h", 0.5, 0.5, 0.2691]], "relaxed_in": "r²SCAN", "starting_structure": "a calculated one from the Alexandria database"}, "ground_state": {"method": "r²SCAN", "program": "dft", "energy_above_hull_meV_per_atom": 112, "magnetic_order": "none"}, "notes_on_the_results": {"notes": ["The free electrons' plasma energy is 5.39 eV (5.5 across c and 5.3 along c). The mean ε₁ first rises through zero at 2.46 eV, but with an ε₂ of 10 that is too damped to count as a plasmon. The lowest zero that is sharp, or has little loss, is the plasmon at 17.03 eV.", "Up to 8 eV, the mean ε₂ of the transitions between bands has local peaks of 40 at 0.8 eV, 16 at 3.5 eV and 7.4 at 6.4 eV. It is already over 1 at 0.3 eV, the lowest energy that is looked at, so no onset is given. A clear window, in which it stays under 1 just above the plasmon, is looked for only where the plasmon lies under 5 eV.", "At 633 nm, depending on the polarisation, it reflects 55% across c and 62% along c, a contrast of 7 points.", "Between 0.5 and 5 eV, a small sphere of it in water absorbs with its most prominent peak at 2.40 eV, where its cross-section for each volume is 23 μm² per μm³ and ε is −2.2 + 10i for the polarisation that absorbs most. By 5 eV that cross-section has risen further, to 63. The sphere's plasmon needs ε₁ near −3.5 and a small ε₂.", "From 3.55 eV to 4.50 eV, ε₁ is negative for one polarisation and positive for another, and that is the widest of several such stretches. But to count as hyperbolic it has to be larger in size than ε₂ in both, and no such range is 0.05 eV wide. Within that stretch it comes nearest at 4.12 eV, where ε is −2.0 + 9.4i across c and 1.8 + 8.2i along c."]}, "run_times": {"this_property": ["r²SCAN single point with independent-particle optics (4 atoms, 968 k-points, 484-point k-mesh for the optics, 58 bands, k·p interpolation between the k-points): 57 s on 4 vCPUs (Intel Xeon)."]}}